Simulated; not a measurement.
{"formula": "YbBr2", "space_group": "Pbcn", "property": "orbital make-up of the electronic states", "method": {"name": "r²SCAN+rVV10, with Löwdin's projections of the states", "program": "our DFT code", "known_error": "In our tests on 61 crystals, our DFT code and VASP agreed within 0.05 eV on a centre and 1 point on a share nine times in ten, but another choice of orbitals often changes a share by 10 to 60% of itself, and typically moves a centre by 0.1 eV, or by 0.3 for an early metal's d and 0.7 for a metal's p."}, "notes": ["Our DFT code projects the states on free atoms' orbitals, made orthogonal by Löwdin's method, and our own script averages over energy, so counts and shares are approximate.", "A shell's centre is the mean energy of the middle 80% of its filled states, over all its element's atoms, and its marks are the means around their 10% and 90% points. Its count includes its share of the bonds, so a formally empty shell has one too.", "Energies are from the valence-band top, and states are counted down to −12 eV, or −17 for Yb 5d and Br 4p. A shell may have gaps between its marks, so its centre is a mean and needn't be a level. Weight in a distant band can pull a mark far out, and the centre too.", "The shares of the highest filled and the lowest empty state are means over any states that are degenerate with them. Those within 0.3 eV can differ, since a flatter band nearby can outweigh that state.", "The d shell of Yb is wide enough to take in part of the neighbours' states, so its weight in the filled states can be too high.", "These states are calculated without spin–orbit coupling, which would split Br 4p and Yb 4f, and could mix or swap the make-up of the band edges.", "The remaining notes are on the crystal's structure and ground state.", "A real form can lie above another if it is made at high pressure or temperature. DFT can also misrank two forms, as r²SCAN puts rutile above anatase, and hcp Co above bcc.", "r²SCAN binds trivalent Yb too weakly, by about 0.6 eV for each Yb atom beyond its usual error, and divalent YbCl₂ by 0.4, in our tests against measurement.", "r²SCAN puts ytterbium's filled 4f states too high, so the real gap may be much wider than r²SCAN's.", "With spin–orbit coupling a gap in r²SCAN+rVV10 is usually too narrow, so it needn't be nearer the real one than the gap without."], "caution": "Some of these results are doubtful; see the notes after them.", "structure": {"cell": {"a": 6.518, "b": 8.106, "c": 7.204}, "sites": [["Yb", "4c", 0, 0.1417, 0.25], ["Br", "8d", 0.2476, 0.1112, 0.5781]], "relaxed_in": "r²SCAN+rVV10", "starting_structure": "a calculated one from the Materials Project"}, "values": {"filled_shells": {"Yb 5d": {"electrons_per_atom": 1.0, "centre_eV": -5.69, "lower_mark_eV": -6.5, "upper_mark_eV": -4.5}, "Yb 4f": {"electrons_per_atom": 14.0, "centre_eV": -0.11, "lower_mark_eV": -0.2, "upper_mark_eV": -0.1}, "Br 4p": {"electrons_per_atom": 5.3, "centre_eV": -5.4, "lower_mark_eV": -6.5, "upper_mark_eV": -4.5}}, "shares_within_0.3_eV_of_the_valence_band_top_percent": {"Yb 4f": 99}, "shares_within_0.3_eV_of_the_conduction_band_bottom_percent": {"Yb 5d": 33, "Br 4p": 3, "the rest": 64}, "shares_of_the_highest_filled_state_percent": {"Yb 4f": 98, "Br 4p": 2}, "shares_of_the_lowest_empty_state_percent": {"Br 4p": 1, "the rest": 99}}, "ground_state": {"method": "r²SCAN+rVV10", "program": "our DFT code", "energy_above_hull_meV_per_atom": 15, "magnetic_order": "none"}, "notes_on_the_results": {"notes": ["The rest of the states lies in shells that aren't named, such as most elements' outer s, or in no orbital, as between the atoms. At the conduction-band bottom it is so large that the named shells are a poor description. Most metals' empty p shells aren't projected on, so their neighbours' counts and shares take in part of that weight.", "The remaining notes are on the crystal's structure and ground state.", "The crystal lies 15 meV per atom above another structure of this formula, one built by analogy with a form of YbI₂, in space group P-3m1."]}, "run_times": {"this_property": ["Our DFT code, r²SCAN+rVV10 single point with density of states (12 atoms, 80 k-points, 504-point k-mesh for the density of states): 31 s on 16 vCPUs (AMD EPYC)."]}}